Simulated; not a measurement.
{"formula": "KMnF3", "space_group": "Pm-3m", "property": "relaxed structure and ground state", "method": {"name": "r²SCAN+rVV10", "program": "dft", "in_general": "The crystal is relaxed with density functional theory in a plane-wave PAW code, using r²SCAN+rVV10, with spin. That is r²SCAN, a meta-GGA functional, with the nonlocal rVV10 term for dispersion forces. DFT starts from a learned potential's guess (PET-MAD or PET-OMat) where that lies near the starting structure, and from the starting structure too where the guess goes far. A few collinear magnetic orders are tried wherever a moment survives, and the relaxation keeps the starting symmetry unless such an order lowers it. All this is at 0 K, for perfectly ordered crystals, without zero-point energy, spin–orbit coupling or a Hubbard U."}, "structure": {"cell": {"a": 4.167}, "sites": [["K", "1a", 0, 0, 0], ["Mn", "1b", 0.5, 0.5, 0.5], ["F", "3c", 0, 0.5, 0.5]], "relaxed_in": "r²SCAN+rVV10", "starting_structure": "a measured one from the Crystallography Open Database", "before_relaxation": {"space_group": "Pm-3m", "cell": {"a": 4.189}, "sites": [["K", "1a", 0, 0, 0], ["Mn", "1b", 0.5, 0.5, 0.5], ["F", "3c", 0, 0.5, 0.5]]}}, "values": {"volume_Å3_per_atom": 14.47, "density_g_per_cm3": 3.47, "formation_energy_eV_per_atom": -3.028, "cohesive_energy_eV_per_atom": 4.44, "band_gap_eV": 3.22, "least_direct_gap_eV": 3.34, "magnetic_order": "antiferromagnetic", "net_spin_moment_μB_per_formula_unit": 0.0, "largest_atomic_spin_moment_μB": 4.18}, "measured": ["Measured at 298 K: a = 4.189 Å (Ivanov et al., Acta Crystallographica B, 2004; COD 2102562). The relaxed volume is 1.6% smaller."], "notes_on_the_results": {"notes": ["Relaxed KMnF₃: space group Pm-3m, 5 atoms in the primitive cell, 14.47 Å³ per atom, 3.47 g/cm³", "Neighbours: K has 12 F at 2.95 Å [KF₁₂ cuboctahedron]. Mn has 6 F at 2.08 Å [MnF₆ octahedron]. F has 2 Mn at 2.08 Å (180° apart) and 4 K at 2.95 Å. The shortest K–Mn distance is 3.61 Å.", "Formation energy: −3.028 eV per atom, from bcc K (space group Im-3m), antiferromagnetic δ-Mn (space group Im-3m, lower in r²SCAN+rVV10 than its usual form) and F₂ molecules.", "Magnetism: antiferromagnetic, with no net moment. Spins are opposed in all of the Mn–Mn pairs at 4.17 Å and in none at 5.89 Å. The spins form alternating (111) layers, 2.4 Å apart. The pairs that F bridges at over 140° are Mn–F–Mn at 4.17 Å (180°), all opposed. The moments within atomic spheres, whose radii are about 0.4 of each atom's shortest bond and so grow with it, are Mn ±4.18 μB.", "This is the lowest state found from four collinear starts. On the structure relaxed from parallel spins, rougher runs with fewer k-points give the states these energies in meV per Mn, by the share of Mn–Mn pairs that are opposed: this order (all at 4.17 Å), −56; 2/3 at 4.17 Å, −38; 1/3 at 4.17 Å, −19.9; parallel, 0. With the full k-points, and relaxed only where that promised a gain, this state lies 56 meV per Mn below parallel spins. This order promised next to none, so its structure is the one to which the parallel start relaxed.", "Band gap (r²SCAN+rVV10): 3.22 eV, indirect. The least direct gap is 3.34 eV. That is in the zone of the magnetic cell, which is twice as large as the crystal's primitive cell and folds its bands."]}, "run_times": {"this_calculation": ["r²SCAN+rVV10 single point, 9 runs (spin-polarised): from 3 s (5 atoms, 128 k-points) to 6 s (10 atoms, 7×7×7 k-mesh) on 4 vCPUs (AMD EPYC), summing to 39 s.", "r²SCAN+rVV10 relaxation (5 atoms, 128 k-points, spin-polarised, 5 steps): 6 s on 4 vCPUs (AMD EPYC).", "r²SCAN+rVV10 single point with band energies (10 atoms, 7×7×7 k-mesh, bands at 33 k-points, spin-polarised): 6 s on 16 vCPUs (AMD EPYC).", "r²SCAN+rVV10 single point with band energies (10 atoms, 7×7×7 k-mesh, bands at 12 k-points, spin-polarised): 7 s on 4 vCPUs (AMD EPYC).", "Together these used 5.1 vCPU-minutes."]}}